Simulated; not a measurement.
{"title": "First ligand exchange, on AlN(10-10), with one NH₂ on each top Al and one H on each top N: Al(iBu)₃ binds at N–H and loses iBu as isobutane", "sort": "first ligand exchange", "process": "Steps of this sort occur in a precursor's half-cycle of atomic layer deposition. These molecules and this surface are one of many combinations that were calculated for comparison, and need not be a working process.", "equation": "N–H* + Al(iBu)₃ → N–Al(iBu)₂* + isobutane", "notation": "A star marks what is bound to the surface. iBu is isobutyl.", "surface": "AlN(10-10), with one NH₂ on each top Al and one H on each top N", "molecules": ["Al(iBu)₃, triisobutylaluminium (TIBA)", "isobutane"], "series": [{"series": "on several surfaces: Al(iBu)₃ binds at X–H and loses iBu as isobutane", "what_changes": "the surface", "here": "AlN(10-10), with one NH₂ on each top Al and one H on each top N"}, {"series": "on AlN(10-10), with one NH₂ on each top Al and one H on each top N: AlL₃ binds at N–H and loses L as HL", "what_changes": "the ligand L", "here": "iBu"}], "method": {"slab": "The slab was cut from the bulk crystal, with 4 bilayers and the same ending on its back. That and the lowest 2 bilayers are held. The best arrangements from annealing with the learned potential PET-MAD-S were at most 0.01 eV lower in DFT. The cell has r²SCAN+rVV10's own lattice constants. For this record DFT relaxed all but the 72 held atoms of the slab's 144 (Al₄₈N₆₀H₃₆), in a periodic cell of 10.56 by 9.95 Å at 118° (0.93 nm²) that is 32.5 Å high. Any DFT that went into making the slab beforehand, as for its lattice constants, was done in our DFT code, another plane-wave PAW code.", "dft": "Plane-wave PAW DFT in VASP 6.6.1, with a cutoff of 500 eV, the Γ point alone, Gaussian smearing of 0.01 eV and a dipole correction. Each gas is one molecule in a box, at the same cutoff. The PAW datasets are VASP's Al, C_GW_new, H_GW and N_GW_new, whose projectors are applied in real space on slabs. Structures were converged on r²SCAN+rVV10's own forces, to 0.03 eV/Å unless a doubt says otherwise, by our optimiser, in which a learned potential only chooses the next point. Each energy is then a single point from a fresh start, with its total moment held at a whole number. Where a closed shell on a slab had orbitals that polarise easily, or a narrow gap, a start with opposed moments was tried too, and a triplet if that won, if the gap was narrow or, in r²SCAN+rVV10, if one atom had filled and empty levels close together. A molecule with a small gap was tried at other total moments. Other methods began from r²SCAN+rVV10's moments, and on a slab kept an open shell's total. The lowest state is given, and that search can miss a lower one. The values in HSE06-D3(BJ), rev-vdW-DF2 and RPBE are such single points on r²SCAN+rVV10's structures, and not those methods' own minima or saddles. RPBE has no dispersion term, so can put a state that dispersion binds, as it does a large adsorbed molecule, far too high. Short launches in RPBE start each run, seed its spins, and print the charges of r²SCAN+rVV10's orbitals, which they then hold still. Their energies and forces, of which VASP can warn, aren't used.", "search": "Paths were searched with the potential PET-MAD (PET-MAD-S 1.6, learned from r²SCAN without spin), with D3(BJ) added. From 28 choices of reacting atoms it relaxed 281 poses with the bonds half made, tried to climb from 33 of them to saddles, and drove the bonds from 20 other starts, and found 28 paths, repeats included. The choices were of these sorts: at an NH₂ bonded to one Al, with that group's own hydrogen; at an NH bonded to three Al, with that group's own hydrogen; at an NH₂ bonded to one Al, with the proton of a neighbour, an NH₂ bonded to one Al; at an NH bonded to three Al, with the proton of a neighbour, an NH₂ bonded to one Al; at an NH₂ bonded to one Al, with the proton of a neighbour, an NH bonded to three Al; at an NH bonded to three Al, with the proton of a neighbour, an NH bonded to three Al; at an NH bonded to three Al, with that group's own hydrogen, from a start that also touches an NH₂ bonded to one Al; at an NH₂ bonded to one Al, with that group's own hydrogen, from a start that also touches an NH bonded to three Al; and 2 more. A second learned potential made 192 further searches for saddles and relaxed 200 poses of the adsorbed gas. The path that is given began as the second potential's proposal. 10 of the lowest paths were then tried in DFT. The record gives one that runs downhill from the gas if there is one, and otherwise the lowest, preferring those without side reactions. Each saddle has a negative curvature in DFT, and was followed down on both sides. A lower path, or another reaction altogether, may exist. Any barrier between the gas and the path's start wasn't searched for in DFT.", "zero_point_terms": "They are harmonic, from the vibrations of 20 atoms at and around the reacting bonds, with all the others held. Each is for r²SCAN+rVV10's own states, and needn't suit a method whose value is between others. None is given for a value whose free molecule isn't wholly among those atoms. DFT's are from central differences of 0.03 Å, which soften the turning of an X–H, so that a free H₂'s or HF's reads up to about 200i cm⁻¹. "}, "known_errors": ["This sort of step missed our check against measurements. Against 4 measured apparent activation energies, of silanes with silica's OH and of water with Al–CH₃, with zero-point terms added, r²SCAN+rVV10 was off by 0.27 eV on average (31% of their mean size), and too low in 2. On the same structures the error was 0.26 eV (30%) in HSE06-D3(BJ), 0.28 eV (33%) in rev-vdW-DF2, 0.48 eV (56%) in RPBE. Of 5 differences over 0.3 eV between those cases, r²SCAN+rVV10 had the right sign in 3, and was off by 0.45 eV (55%) on average. One reference was measured in supercritical CO₂, and one is our slope through two measured rates. No barrier of a metal precursor, or on a nitride, was checked. As a rough test of energies, one molecule's ligand exchanges in r²SCAN+rVV10 released this share of a whole cycle's measured heat, which includes the film's condensation: 72% for Al₂O₃. These checks, and any counts of repeated searches, are from calculations in our DFT code, another code. On our DFT code's structures for 81 cases, VASP's barriers and energies differed from that code's by a mean 0.016 eV in r²SCAN+rVV10 (1.4% of their mean size), by 0.009 eV or less in HSE06-D3(BJ) and RPBE (under 1%), and by 0.031 eV in rev-vdW-DF2 (3%). In the 38 quickest of 64 cases that were repeated whole, r²SCAN+rVV10's values differed by a median 0.013 eV (1%). But three of those searches ended with another path or site, and had values up to fourfold, or 1.5 eV, apart.", "In 97 random steps of this kind, searched with one potential, a second search with twice the tries found a path more than 0.1 eV lower, or one with no barrier, in 16, where barriers averaged 0.9 eV. Three slower ones hadn't ended, and neither search can find a mechanism that wasn't among its routes.", "In our DFT code, a finer k-mesh moved barriers and reaction energies by under 0.01 eV on average (under 1%), and by 0.17 eV at most.", "Energies are electronic ones, extrapolated to no smearing, with no zero-point, thermal or entropy terms and no spin–orbit coupling. They hold for this slab and coverage, and the slab's size wasn't varied for this case."], "doubts": ["Some of these results are doubtful; see the notes after them."], "reacting_bonds": {"site_and_mechanism": "at an NH₂ bonded to one Al, with the proton of a neighbour, an NH₂ bonded to one Al", "bonds_to_form": ["H111–C149", "Al145–N103"], "bonds_to_break": ["N109–H111", "Al145–C149"]}, "outcome": "One saddle was found on the path.", "values": [{"quantity": "barrier", "definition": "The energy of the saddle less that of the adsorbed complex. The path itself starts 0.63 eV above the latter, and no barrier between those two was calculated.", "eV": {"r²SCAN+rVV10": 1.15, "HSE06-D3(BJ)": 1.21, "rev-vdW-DF2": 1.09, "RPBE": 1.08}, "agreement": "The slab's 3 methods with dispersion span 0.12 eV, or 10% of r²SCAN+rVV10's value.", "zero_point_term_to_add_eV": {"r²SCAN+rVV10": -0.07}}, {"quantity": "saddle's energy from the gas", "definition": "The energy of the saddle less that of the reactants apart. It's negative where the saddle lies below the gas's level.", "eV": {"r²SCAN+rVV10": -0.89, "HSE06-D3(BJ)": -0.92, "rev-vdW-DF2": -0.69, "RPBE": 1.54}, "agreement": "The slab's 3 methods with dispersion agree on the sign, and span 0.23 eV, or 26% of r²SCAN+rVV10's value. RPBE, without dispersion, has the opposite sign to r²SCAN+rVV10."}, {"quantity": "reverse barrier", "definition": "The energy of the saddle less that of the path's end.", "eV": {"r²SCAN+rVV10": 1.02, "HSE06-D3(BJ)": 1.07, "rev-vdW-DF2": 1.05, "RPBE": 1.43}, "agreement": "The slab's 3 methods with dispersion span 0.05 eV, or 5% of r²SCAN+rVV10's value.", "zero_point_term_to_add_eV": {"r²SCAN+rVV10": -0.1}}, {"quantity": "largest rise", "definition": "Each method's own largest rise from one state to a later one, between the reactants and the products, among the states that it calculated. In r²SCAN+rVV10 it's from the adsorbed complex to the saddle.", "eV": {"r²SCAN+rVV10": 1.15, "HSE06-D3(BJ)": 1.21, "rev-vdW-DF2": 1.09, "RPBE": 1.54}, "agreement": "The slab's 3 methods with dispersion span 0.12 eV, or 10% of r²SCAN+rVV10's value.", "zero_point_term_to_add_eV": {"r²SCAN+rVV10": -0.07}}, {"quantity": "adsorption energy", "definition": "The energy of the adsorbed complex less that of the reactants apart. It's negative where the gas binds, before it reacts. Only places near the reacting sites were searched.", "eV": {"r²SCAN+rVV10": -2.03, "HSE06-D3(BJ)": -2.12, "rev-vdW-DF2": -1.79, "RPBE": 0.46}, "agreement": "The slab's 3 methods with dispersion agree on the sign, and span 0.33 eV, or 16% of r²SCAN+rVV10's value. RPBE, without dispersion, has the opposite sign to r²SCAN+rVV10."}, {"quantity": "reaction energy", "definition": "The energy of the products apart less that of the reactants apart. It's negative where the step releases energy. The surface after was relaxed from this path's end, and may not be in its lowest form.", "eV": {"r²SCAN+rVV10": -2.47, "HSE06-D3(BJ)": -2.55, "rev-vdW-DF2": -2.24, "RPBE": -1.07}, "agreement": "The slab's 3 methods with dispersion agree on the sign, and span 0.31 eV, or 13% of r²SCAN+rVV10's value. RPBE, without dispersion, has the same sign as r²SCAN+rVV10."}, {"quantity": "reaction energy to the lowest product found", "definition": "The same equation's energy, to the lowest product of a separate search over sites and conformers, which a learned potential proposed and DFT relaxed. No path to that product was calculated. This case's series take this value. Its route or site, before it relaxed: at an NH₂ bonded to one Al, with the proton of a neighbour, an NH bonded to three Al. In it N94 is bonded to Al75, Al77 and Al88; N103 is bonded to H104, H105, Al87 and Al145; Al145 is bonded to N103, N109, C162 and C175.", "eV": {"r²SCAN+rVV10": -2.65, "HSE06-D3(BJ)": -2.75, "rev-vdW-DF2": -2.45, "RPBE": -1.46}, "agreement": "The slab's 3 methods with dispersion agree on the sign, and span 0.30 eV, or 11% of r²SCAN+rVV10's value. RPBE, without dispersion, has the same sign as r²SCAN+rVV10."}, {"quantity": "reaction energy before anything leaves", "definition": "The energy of the path's end less that of the reactants apart.", "eV": {"r²SCAN+rVV10": -1.91, "HSE06-D3(BJ)": -1.99, "rev-vdW-DF2": -1.75, "RPBE": 0.11}, "agreement": "The slab's 3 methods with dispersion agree on the sign, and span 0.24 eV, or 13% of r²SCAN+rVV10's value. RPBE, without dispersion, has the opposite sign to r²SCAN+rVV10."}, {"quantity": "desorption energy of what leaves", "definition": "The energy of the products apart less that of the path's end. It includes the surface's relaxation afterwards, and no barrier to it was searched for.", "eV": {"r²SCAN+rVV10": -0.57, "HSE06-D3(BJ)": -0.56, "rev-vdW-DF2": -0.49, "RPBE": -1.18}, "agreement": "The slab's 3 methods with dispersion agree on the sign, and span 0.08 eV, or 14% of r²SCAN+rVV10's value. RPBE, without dispersion, has the same sign as r²SCAN+rVV10."}], "rate_constants": {"about": "log₁₀ of rates in s⁻¹ over one saddle at one site, by harmonic transition-state theory. Each takes its method's energies, and r²SCAN+rVV10's quantum vibrations of the atoms that the zero-point terms cover, with those under 50 cm⁻¹ raised to that. The spread is that of the methods with dispersion. It isn't the whole error, since tunnelling, other paths, anharmonic motion and the other atoms' entropy are left out. None is given where a barrier is too low for the theory, or from a molecule that the method binds by under 3kT. They haven't been checked against measurements, and aren't rates of growth or etching.", "tables": [{"of": "From the adsorbed complex over the saddle. The molecule can desorb instead, so this doesn't rank gases by how readily they react.", "rates": [{"celsius": 100, "log10_per_second": {"r²SCAN+rVV10": -2.2, "HSE06-D3(BJ)": -3.0, "rev-vdW-DF2": -1.5, "RPBE": null}, "spread_in_decades": 1.5}, {"celsius": 200, "log10_per_second": {"r²SCAN+rVV10": 0.8, "HSE06-D3(BJ)": 0.2, "rev-vdW-DF2": 1.4, "RPBE": null}, "spread_in_decades": 1.2}, {"celsius": 300, "log10_per_second": {"r²SCAN+rVV10": 2.8, "HSE06-D3(BJ)": 2.2, "rev-vdW-DF2": 3.2, "RPBE": null}, "spread_in_decades": 1.0}, {"celsius": 400, "log10_per_second": {"r²SCAN+rVV10": 4.1, "HSE06-D3(BJ)": 3.7, "rev-vdW-DF2": 4.5, "RPBE": null}, "spread_in_decades": 0.8}]}]}, "notes": ["HSE06-D3(BJ)'s exact exchange is on VASP's coarser grid (PRECFOCK = Fast). "], "states": {"about": "All of these are r²SCAN+rVV10's, unless a key names another method. An atom's number is its place in the cell, and a bonded neighbour is any atom within about 1.3 times the sum of the covalent radii, which at a saddle can be a mere contact. Energies count from the surface before the step, with any arriving gas far away. An imaginary wavenumber is from DFT's curvature along a direction that the optimiser's model gave, so its size is roughly a lower limit. Stiff vibrations are the harmonic ones above 1300 cm⁻¹, of the atoms around the reacting bonds alone. A slab's gap and edges are those of the whole thin slab at its k-points, surface states and underside included, so they aren't the material's own. Where a molecule has no bound empty level, its LUMO is a state of its box. The dipole is the whole cell's, and is positive where its positive end is on top. Bader's charges are from VASP's smooth valence density, in basins that critic2 found, and in tests lay up to 0.23 e from those of our DFT code (about 6% of Si's, and 10% of H's). ", "in_order": [{"state": "the surface before the step", "is": "a minimum", "lengths_Å": {"N109–H111": 1.01}, "stiff_vibrations_per_cm": [1561, 1580, 3447, 3456, 3552, 3555], "bonded_neighbours_Å": {"N103": "H105 1.01, H104 1.02, Al87 1.83", "N109": "H111 1.01, H110 1.02, Al89 1.83", "H111": "N109 1.01"}, "bader_charges_e": {"N103": -1.63, "N109": -1.63, "H111": 0.39}, "gap_eV": {"r²SCAN+rVV10": 4.14, "HSE06-D3(BJ)": 4.89}, "band_edges_from_the_vacuum_eV": {"r²SCAN+rVV10": {"highest_filled": -5.28, "lowest_empty": -1.14}, "HSE06-D3(BJ)": {"highest_filled": -5.95, "lowest_empty": -1.06}}, "dipole_e_Å": 0.0}, {"state": "the arriving gas", "is": "a molecule of AlC₁₂H₂₇", "lengths_Å": {"Al145–C149": 1.97}, "bonded_neighbours_Å": {"Al145": "C162 1.96, C149 1.97, C175 1.97", "C149": "H158 1.10, H157 1.10, C147 1.54, Al145 1.97"}, "bader_charges_e": {"Al145": 2.22, "C149": -0.62}, "homo_lumo_gap_eV": {"r²SCAN+rVV10": 5.05, "HSE06-D3(BJ)": 5.78}}, {"state": "the adsorbed complex", "is": "a minimum off the path, the lowest that was found with the gas whole, which may lie at another site", "energy_eV": -2.03, "lengths_Å": {"Al145–C149": 2.01, "Al145–N106": 2.04, "Al145–H108": 2.41}, "bonded_neighbours_Å": {"N106": "H107 1.03, H108 1.03, Al88 1.90, Al145 2.04", "H108": "N106 1.03", "Al145": "C149 2.01, C175 2.01, C162 2.02, N106 2.04", "C149": "H157 1.10, H158 1.11, C147 1.54, Al145 2.01"}, "bader_charges_e": {"N106": -1.72, "H108": 0.45, "Al145": 2.29, "C149": -0.59, "sum over the atoms from the gas": -0.01}, "gap_eV": {"r²SCAN+rVV10": 3.59, "HSE06-D3(BJ)": 4.25}, "dipole_e_Å": -0.53, "other_bonds_since_the_reactants": "N106–Al145 formed"}, {"state": "the path's start", "is": "a minimum", "energy_eV": -1.41, "lengths_Å": {"H111–C149": 2.18, "Al145–N103": 1.9, "N109–H111": 1.03, "Al145–C149": 2.06}, "other_bonds_since_the_reactants": "H104–N109 formed, and N103–H104 parted"}, {"state": "the saddle", "is": "a saddle", "energy_eV": -0.89, "lengths_Å": {"H111–C149": 1.4, "Al145–N103": 1.85, "N109–H111": 1.35, "Al145–C149": 2.22}, "angles_deg": {"N109–H111–C149": 158, "Al145–C149–H111": 71, "C149–Al145–N103": 114}, "imaginary_wavenumber_per_cm": 1195, "bonded_neighbours_Å": {"N103": "H105 1.03, Al87 1.80, Al145 1.85", "N109": "H104 1.02, H110 1.03, H111 1.35, Al89 1.89", "H111": "N109 1.35, C149 1.40", "Al145": "N103 1.85, C175 2.01, C162 2.02, C149 2.22", "C149": "H158 1.10, H157 1.10, H111 1.40, C147 1.55, Al145 2.22"}, "bader_charges_e": {"N103": -1.92, "N109": -1.54, "H111": 0.36, "Al145": 2.31, "C149": -0.55}, "gap_eV": {"r²SCAN+rVV10": 3.4, "HSE06-D3(BJ)": 4.07}, "dipole_e_Å": -0.4, "other_bonds_since_the_reactants": "H104–N109 formed, and N103–H104 parted"}, {"state": "the path's end", "is": "a minimum", "energy_eV": -1.91, "lengths_Å": {"H111–C149": 1.1, "Al145–N103": 1.79, "N109–H111": 3.12, "Al145–C149": 3.36}, "bonded_neighbours_Å": {"N103": "H105 1.03, Al145 1.79, Al87 1.84", "N109": "H104 1.01, H110 1.01, Al89 1.82", "H111": "C149 1.10", "Al145": "N103 1.79, C162 1.97, C175 1.98", "C149": "H157 1.10, H158 1.10, H111 1.10, C147 1.52"}, "bader_charges_e": {"N103": -1.92, "N109": -1.64, "H111": -0.03, "Al145": 2.25, "C149": 0.01}, "gap_eV": {"r²SCAN+rVV10": 4.17, "HSE06-D3(BJ)": 4.94}, "dipole_e_Å": -0.05, "other_bonds_since_the_reactants": "H104–N109 formed, and N103–H104 parted"}, {"state": "the surface after the step", "is": "a minimum", "lengths_Å": {"Al145–N103": 1.84}, "bonded_neighbours_Å": {"N103": "H105 1.02, Al87 1.80, Al145 1.84", "N109": "H104 1.02, H110 1.02, Al89 1.89, Al145 2.00", "Al145": "N103 1.84, N109 2.00, C162 1.99, C175 2.00"}, "bader_charges_e": {"N103": -1.94, "N109": -1.7, "Al145": 2.34}, "gap_eV": {"r²SCAN+rVV10": 3.33, "HSE06-D3(BJ)": 4.0}, "band_edges_from_the_vacuum_eV": {"r²SCAN+rVV10": {"highest_filled": -5.31, "lowest_empty": -1.99}, "HSE06-D3(BJ)": {"highest_filled": -5.87, "lowest_empty": -1.88}}, "dipole_e_Å": -0.46, "other_bonds_since_the_reactants": "H104–N109 and N109–Al145 formed, and N103–H104 parted"}, {"state": "the leaving gas", "is": "a molecule of C₄H₁₀", "lengths_Å": {"H111–C149": 1.09}, "stiff_vibrations_per_cm": [1331, 1392, 1485, 1487, 2992, 3009, 3079, 3089], "bonded_neighbours_Å": {"H111": "C149 1.09", "C149": "H111 1.09, H157 1.09, H158 1.10, C147 1.53"}, "bader_charges_e": {"H111": -0.02, "C149": 0.06}, "homo_lumo_gap_eV": {"r²SCAN+rVV10": 7.72, "HSE06-D3(BJ)": 8.11}}]}, "structures": {"about": "Positions in Å of the reacting groups and the atoms that hold them, with the vacuum along +z. The slab is periodic in its plane, so two bonded atoms may be printed a cell apart. The minima and saddles are r²SCAN+rVV10's.", "the path's start": "Al87 0.63 8.74 17.60; Al89 3.31 10.25 17.47; N103 0.97 8.43 19.33; H104 2.98 10.59 19.91; H105 0.38 9.14 19.77; N109 3.62 10.01 19.36; H110 4.60 10.32 19.59; H111 3.44 9.07 19.73; Al145 1.57 7.66 20.97; C146 4.27 7.65 23.34; C147 4.50 8.08 21.89; C148 5.99 7.97 21.55; C149 3.59 7.27 20.95; H150 4.85 8.26 24.04; H151 3.22 7.73 23.61; H152 4.58 6.60 23.47; H153 4.25 9.15 21.84; H154 6.18 8.27 20.51; H155 6.33 6.93 21.65; H156 6.61 8.59 22.19; H157 3.65 6.21 21.26; H158 4.04 7.24 19.94; C159 -0.13 5.77 23.62; C160 -0.54 5.74 22.15; C161 -1.38 4.49 21.87; C162 0.70 5.84 21.25; H163 0.48 6.65 23.84; H164 -1.00 5.78 24.29; H165 0.47 4.89 23.86; H166 -1.19 6.61 21.97; H167 -2.27 4.44 22.51; H168 -1.71 4.47 20.83; H169 -0.79 3.58 22.07; H170 0.45 5.46 20.24; H171 1.46 5.14 21.64; C172 -1.23 9.75 21.83; C173 0.20 10.27 21.92; C174 0.25 11.45 22.90; C175 1.19 9.15 22.29; H176 -1.94 10.55 21.60; H177 -1.34 8.97 21.06; H178 -1.53 9.30 22.79; H179 0.47 10.68 20.93; H180 1.26 11.87 22.95; H181 -0.44 12.25 22.61; H182 -0.02 11.12 23.91; H183 2.16 9.63 22.50; H184 0.88 8.76 23.27", "the saddle": "Al87 0.63 8.76 17.57; Al89 3.33 10.23 17.53; N103 0.89 8.47 19.32; H104 3.04 10.45 19.93; H105 0.15 9.06 19.72; N109 3.66 9.88 19.35; H110 4.62 10.17 19.59; H111 3.50 8.71 20.02; Al145 1.64 7.93 20.92; C146 4.44 7.83 23.31; C147 4.75 8.32 21.89; C148 6.23 8.11 21.57; C149 3.83 7.63 20.85; H150 5.04 8.36 24.05; H151 3.39 7.97 23.56; H152 4.66 6.76 23.39; H153 4.56 9.40 21.87; H154 6.47 8.48 20.57; H155 6.48 7.04 21.61; H156 6.87 8.64 22.28; H157 3.39 6.74 21.33; H158 4.44 7.16 20.07; C159 0.01 6.23 23.73; C160 -0.30 6.02 22.25; C161 -1.06 4.70 22.05; C162 0.98 6.09 21.41; H163 0.55 7.16 23.90; H164 -0.90 6.24 24.34; H165 0.65 5.41 24.10; H166 -0.99 6.83 21.95; H167 -1.96 4.65 22.68; H168 -1.37 4.59 21.01; H169 -0.42 3.86 22.32; H170 0.79 5.59 20.44; H171 1.73 5.46 21.91; C172 -0.98 10.07 21.93; C173 0.45 10.57 21.79; C174 0.63 11.87 22.58; C175 1.47 9.49 22.19; H176 -1.71 10.83 21.64; H177 -1.18 9.18 21.33; H178 -1.18 9.80 22.97; H179 0.61 10.83 20.72; H180 1.64 12.28 22.45; H181 -0.09 12.64 22.28; H182 0.49 11.68 23.65; H183 2.46 9.97 22.27; H184 1.24 9.18 23.22", "the path's end": "Al87 0.61 8.76 17.55; Al89 3.35 10.21 17.54; N103 0.86 8.53 19.36; H104 3.12 9.51 19.95; H105 0.90 9.51 19.65; N109 3.80 9.69 19.22; H110 4.68 9.98 19.62; H111 3.87 7.06 20.92; Al145 1.03 7.75 20.96; C146 5.28 8.42 23.78; C147 5.01 8.31 22.28; C148 6.31 8.28 21.49; C149 4.17 7.08 21.97; H150 5.89 9.31 24.01; H151 4.35 8.49 24.35; H152 5.84 7.55 24.13; H153 4.44 9.20 21.97; H154 6.11 8.17 20.42; H155 6.93 7.44 21.82; H156 6.89 9.20 21.62; H157 3.26 7.05 22.59; H158 4.73 6.16 22.18; C159 0.12 5.57 23.64; C160 -0.39 5.54 22.20; C161 -1.08 4.21 21.92; C162 0.77 5.81 21.21; H163 0.63 6.51 23.87; H164 -0.70 5.45 24.35; H165 0.83 4.76 23.80; H166 -1.15 6.32 22.09; H167 -1.92 4.04 22.61; H168 -1.48 4.18 20.90; H169 -0.37 3.38 22.04; H170 0.54 5.37 20.23; H171 1.67 5.29 21.57; C172 -1.09 10.13 21.97; C173 0.40 10.40 22.16; C174 0.62 11.41 23.28; C175 1.17 9.09 22.41; H176 -1.65 11.05 21.82; H177 -1.28 9.49 21.10; H178 -1.49 9.62 22.85; H179 0.78 10.86 21.23; H180 1.68 11.63 23.41; H181 0.09 12.35 23.08; H182 0.24 11.01 24.23; H183 2.23 9.33 22.59; H184 0.82 8.67 23.37"}, "notes_on_the_results": {"doubts": ["The path's start lies 0.63 eV above the adsorbed complex. No path up to it was converged, so a higher saddle may lie there. Or a much easier way may start from that complex.", "The products apart lie below the path's end, so the surface or the molecule has rearranged, and the desorption energy is no plain binding energy.", "By the path's start, N103–H104 parted too. The equation doesn't show that, and the energies include it.", "Another proposed path, which might be lower, came to nothing in DFT. It reacted in another way first.", "In the saddle the molecule comes within 2.6 Å of its periodic image, so the values are those of a crowded layer."]}, "run_times": ["search for the step's paths with the learned potential PET-MAD and D3(BJ) (184 atoms): 15,414 s on 16 vCPUs (AMD EPYC).", "first guesses at the step's saddles with the learned potential PET-MAD and D3(BJ) (184 atoms): 1,136 s on 16 vCPUs (AMD EPYC).", "searches for saddles and their ends with a learned potential, and not DFT, 3 runs (184 atoms): 58 to 465 s each on one shared H100.", "turning groups about their bonds, with no energies: 5 s on 4 vCPUs (AMD EPYC).", "relaxations with a learned potential, and not DFT, 2 runs (170 to 184 atoms): 47 to 84 s each on one shared H100.", "checks of the proposed structures with the learned potential PET-MAD and D3(BJ), 2 runs (184 atoms): 146 to 845 s each on 8 vCPUs (AMD EPYC).", "r²SCAN+rVV10 relaxation in VASP, with the learned potential PET-MAD choosing the steps, 12 runs (144 to 184 atoms): 225 to 1,163 s each on 32 vCPUs (AMD EPYC, Intel Xeon).", "r²SCAN+rVV10 single point in VASP, after a rough start in RPBE, 15 runs (144 to 184 atoms): 205 to 432 s each on 32 vCPUs (AMD EPYC, Intel Xeon).", "r²SCAN+rVV10 relaxation of a molecule in VASP, with the learned potential PET-MAD choosing the steps, 5 runs (14 to 40 atoms): 140 to 8,448 s each on 8 vCPUs (AMD EPYC, Intel Xeon).", "r²SCAN+rVV10 single point of a molecule in VASP, after a rough start in RPBE, 3 runs (14 to 40 atoms): 97 to 541 s each on 8 vCPUs (AMD EPYC, Intel Xeon).", "r²SCAN+rVV10 search for saddles and their ends in VASP, with the learned potential PET-MAD choosing the steps (184 atoms): 32,883 s on 32 vCPUs (AMD EPYC).", "search for the lowest product with the learned potential PET-MAD and D3(BJ) (184 atoms): 1,320 s on 16 vCPUs (AMD EPYC).", "rev-vdW-DF2 single point in VASP, after a rough start in RPBE, 6 runs (144 to 184 atoms): 184 to 361 s each on 16 vCPUs (AMD EPYC, Intel Xeon).", "RPBE single point in VASP, after a rough start in RPBE, 6 runs (144 to 184 atoms): 125 to 237 s each on 16 vCPUs (AMD EPYC, Intel Xeon).", "HSE06-D3(BJ) single point in VASP, after a rough start in RPBE, 6 runs (144 to 184 atoms): 419 to 959 s each on 32 vCPUs (AMD EPYC, Intel Xeon).", "rev-vdW-DF2 single point of a molecule in VASP, after a rough start in RPBE, 2 runs (14 to 40 atoms): 113 to 236 s each on 8 vCPUs (AMD EPYC).", "RPBE single point of a molecule in VASP, after a rough start in RPBE, 2 runs (14 to 40 atoms): 25 to 123 s each on 8 vCPUs (AMD EPYC, Intel Xeon).", "HSE06-D3(BJ) single point of a molecule in VASP, after a rough start in RPBE, 2 runs (14 to 40 atoms): 39 to 191 s each on 8 vCPUs (AMD EPYC, Intel Xeon).", "r²SCAN+rVV10 force constants by finite differences in VASP, 5 runs (144 to 184 atoms): 3,417 to 12,930 s each on 32 vCPUs (AMD EPYC, Intel Xeon).", "r²SCAN+rVV10 force constants by finite differences in VASP, 2 runs (14 to 40 atoms): 1,338 to 9,195 s each on 8 vCPUs (AMD EPYC, Intel Xeon)."]}